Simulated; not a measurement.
{"formula": "SrAgAu2Al2", "space_group": "P-3m1", "property": "plasma frequency and Fermi velocity", "method": {"name": "r²SCAN", "program": "The DFT code and BoltzTraP2 26.3.1", "known_error": "In our tests on 28 metals, its plasma frequencies missed the measured ones by 13% in the median and were mostly too high, most of all in the magnets Fe and FeSn, at 1.7 and 2.6 times the measured."}, "notes": ["BoltzTraP2 interpolated the bands from 1410 irreducible k-points. The sums over the Fermi surface are at 300 K, without spin–orbit coupling. The plasma frequency is Drude's, unscreened. All electrons are taken to have one mean free path λ, which isn't calculated. Correlations that make electrons heavier are left out."], "structure": {"cell": {"a": 4.42, "c": 7.506}, "sites": [["Sr", "1a", 0, 0, 0], ["Ag", "1b", 0, 0, 0.5], ["Au", "2d", "1/3", "2/3", 0.2953], ["Al", "2d", "1/3", "2/3", 0.661]], "relaxed_in": "r²SCAN", "starting_structure": "a calculated one from the Alexandria database"}, "values": {"plasma_frequency_eV": 5.29, "rms_fermi_velocity_1e5_m_per_s": 9.43, "resistivity_times_mean_free_path_1e-16_ohm_m2": 18.0, "lowest_plasma_frequency_eV": 1.49, "highest_plasma_frequency_eV": 6.4, "resistivity_times_mean_free_path_along_best_axis_1e-16_ohm_m2": 12.5, "resistivity_times_mean_free_path_along_worst_axis_1e-16_ohm_m2": 132}, "ground_state": {"method": "r²SCAN", "program": "dft", "energy_above_hull_meV_per_atom": 29, "magnetic_order": "none"}, "notes_on_the_results": {"notes": ["The plasma frequency is 6.40 eV in the ab plane and 1.49 along c, with a root mean square of 5.29. On their own k-mesh, these sums have 0.26 states per eV and atom at the Fermi level.", "The resistivity times λ is 12.5 × 10⁻¹⁶ Ω m² in the ab plane and 132 along c, with a harmonic mean of 18.0."]}, "run_times": {"this_property": ["r²SCAN single point with band energies, 2 runs (6 atoms, 450 k-points): 10 s (bands at 76 k-points) and 15 s (bands at 202 k-points) on 4 vCPUs (AMD EPYC).", "r²SCAN single point with band energies, 5 runs (6 atoms, 450 k-points): from 8 s (bands at 493 k-points) to 18 s (bands at 1,410 k-points) on 16 vCPUs (AMD EPYC), summing to 56 s.", "BoltzTraP2, band interpolation and Boltzmann transport, 4 runs (6 atoms, 5 bands): from 10 s (202 irreducible k-points) to 20 s (1,410 irreducible k-points) on 4 vCPUs (AMD EPYC), summing to 57 s.", "Together these used 20 vCPU-minutes."]}}